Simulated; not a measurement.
{"formula": "Y8Ge3Se3S", "space_group": "R-3m", "property": "optical response and colour of a metal", "method": {"name": "r²SCAN+rVV10", "program": "dft", "known_error": "In our tests on 21 metals, its reflectance near 633 nm missed the measured one by 4 percentage points in the median, but by 19 to 28 in copper, TiN and AuAl₂, and in an earlier test by 38 in VN."}, "notes": ["The spectrum is that of independent particles, without local fields or spin–orbit coupling. The free electrons' damping isn't calculated, but taken as 0.1 eV. The transitions between bands are smeared by 0.1 eV, and their lifetimes, which would smooth peaks and dips, are left out.", "A reflectance is a flat surface's at normal incidence, and the colour is that of its mirror reflection in daylight. They and ε are means over polarisations. The film is free-standing and has that mean ε, and the sunlight is AM1.5G. The sphere is far smaller than the wavelength, and a value for a range is a mean over photon energy.", "The lowest plasmon is taken as the first energy at which ε₁ rises through zero with an ε₂ under 2, or under 5 if that zero is sharp. The strongest peak of energy loss can lie far higher. Over 8 eV ε₁ often grazes zero, so the plasmon can be many eV wide, and another zero could have counted. Its energy hasn't been tested against measurement."], "values": {"unscreened_plasma_energy_of_free_electrons_eV": 2.32, "polarisation_of_plasmon_and_onset": "none, as they are those of the mean ε", "lowest_plasmon_eV": 15.8, "interband_onset_eV": null, "reflectance_percent": {"450 nm": 34, "550 nm": 35, "633 nm": 38, "650 nm": 37}, "permittivity_at_633_nm": {"ε1": 4.6, "ε2": 11}, "interband_ε2": {"0.5 eV": 38, "0.75 eV": 20, "1 eV": 13, "1.25 eV": 14, "1.5 eV": 11, "2 eV": 11, "3 eV": 7.5, "5 eV": 7.1}, "colour_CIELAB": {"L*": 67, "a*": 2, "b*": 3, "C*": 3}, "sunlight_absorbed_by_an_opaque_piece_percent": 59, "daylight_through_a_10_nm_film_percent": 42, "width_of_hyperbolic_range_eV": 0.0, "absorption_of_a_small_sphere_in_water_um2_per_um3": {"400 to 700 nm": 18, "700 to 1350 nm": 8.7}, "mean_interband_ε2_from_800_to_2500_nm": 18}, "structure": {"cell": {"a": 8.154, "c": 19.827}, "sites": [["Y", "6c", 0, 0, 0.2461], ["Y", "18h", 0.1654, 0.8346, 0.087], ["Ge", "9d", 0.5, 0, 0.5], ["Se", "9e", 0.5, 0, 0], ["S", "3b", 0, 0, 0.5]], "relaxed_in": "r²SCAN+rVV10", "starting_structure": "a calculated one from the Alexandria database"}, "ground_state": {"method": "r²SCAN+rVV10", "program": "dft", "energy_above_hull_meV_per_atom": 68, "magnetic_order": "none"}, "notes_on_the_results": {"notes": ["The free electrons' plasma energy is 2.32 eV (2.3 across c and 2.4 along c). The mean ε₁ first rises through zero at 0.34 eV, but with an ε₂ of 43 that is too damped to count as a plasmon. The lowest zero that is sharp, or has little loss, is the plasmon at 15.80 eV.", "Up to 8 eV, the mean ε₂ of the transitions between bands has a local peak of 38 at 0.5 eV. It is already over 1 at 0.3 eV, the lowest energy that is looked at, so no onset is given. A clear window, in which it stays under 1 just above the plasmon, is looked for only where the plasmon lies under 5 eV.", "At 633 nm, depending on the polarisation, it reflects 39% across c and 37% along c, a contrast of 2 points.", "The absorption of a small sphere of it in water has no strong, clear peak between 0.5 and 5 eV, but rises to 46 μm² per μm³ by 5 eV. The sphere's plasmon needs ε₁ near −3.5 and a small ε₂.", "From 6.23 eV to 6.57 eV, ε₁ is negative for one polarisation and positive for another, and that is the widest of several such stretches. But to count as hyperbolic it has to be larger in size than ε₂ in both, and no such range is 0.05 eV wide. Within that stretch it comes nearest at 6.32 eV, where ε is −0.14 + 6.4i across c and 1.1 + 6.3i along c."]}, "run_times": {"this_property": ["r²SCAN+rVV10 single point with independent-particle optics (15 atoms, 196 k-points, 98-point k-mesh for the optics, 239 bands, k·p interpolation between the k-points): 55 s on 16 vCPUs (Intel Xeon)."]}}